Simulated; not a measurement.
{"formula": "Li4Ag4Au", "space_group": "I4/mmm", "property": "orbital make-up of the electronic states", "method": {"name": "r²SCAN, with Löwdin's projections of the states", "program": "our DFT code", "known_error": "In our tests on 61 crystals, our DFT code and VASP agreed within 0.05 eV on a centre and 1 point on a share nine times in ten, but another choice of orbitals often changes a share by 10 to 60% of itself, and typically moves a centre by 0.1 eV, or by 0.3 for an early metal's d and 0.7 for a metal's p."}, "notes": ["Our DFT code projects the states on free atoms' orbitals, made orthogonal by Löwdin's method, and our own script averages over energy, so counts and shares are approximate.", "A shell's centre is the mean energy of the middle 80% of its filled states, over all its element's atoms, and its marks are the means around their 10% and 90% points. Its count includes its share of the bonds, so a formally empty shell has one too.", "Energies are from the Fermi level, and states are counted down to −12 eV. A shell may have gaps between its marks, so its centre is a mean and needn't be a level. Weight in a distant band can pull a mark far out, and the centre too.", "Densities of states are of both spins, and are converged to about 5%, except beside narrow peaks and in dips. Those at the Fermi level are averaged over about 0.1 eV, so beside a steep edge they take in its tail.", "These states are calculated without spin–orbit coupling, which would split Au 5d."], "caution": "Some of these results are doubtful; see the notes after them.", "structure": {"cell": {"a": 8.486, "c": 4}, "sites": [["Li", "8h", 0.338, 0.338, 0], ["Ag", "8i", 0.3298, 0, 0], ["Au", "2a", 0, 0, 0]], "relaxed_in": "r²SCAN", "starting_structure": "a calculated one from the Alexandria database"}, "values": {"filled_shells": {"Ag 4d": {"electrons_per_atom": 9.9, "centre_eV": -4.93, "lower_mark_eV": -6.0, "upper_mark_eV": -3.7}, "Au 5d": {"electrons_per_atom": 9.8, "centre_eV": -4.57, "lower_mark_eV": -5.7, "upper_mark_eV": -3.5}}, "states_at_the_fermi_level_per_eV_per_atom": 0.2, "mean_states_per_eV_per_atom_in_ranges_from_the_fermi_level": {"−1.5 to 0 eV": 0.23, "−0.3 to 0 eV": 0.25, "0 to 0.3 eV": 0.25, "0 to 1.5 eV": 0.28}, "shares_at_the_fermi_level_percent": {"Ag 4d": 5, "Au 5d": 2, "the rest": 93}, "states_at_the_fermi_level_per_eV_per_atom_of_its_element": {"Ag 4d": 0.024, "Au 5d": 0.042}}, "ground_state": {"method": "r²SCAN", "program": "our DFT code", "energy_above_hull_meV_per_atom": 8, "magnetic_order": "none"}, "notes_on_the_results": {"notes": ["Within 1.5 eV of the Fermi level the density of states, per eV and atom and averaged over about 0.1 eV, is highest (0.31) at +0.30 eV. Within 1.5 eV of the Fermi level it is lowest (0.19) at the lower end of that range.", "The rest of the states lies in shells that aren't named, such as most elements' outer s, or in no orbital, as between the atoms. At the Fermi level it is so large that the named shells are a poor description. Most metals' empty p shells aren't projected on, so their neighbours' counts and shares take in part of that weight."]}, "run_times": {"this_property": ["Our DFT code, r²SCAN single point with density of states (9 atoms, 10×10×10 k-mesh, 18×18×18 k-mesh for the density of states): 33 s on 16 vCPUs (Intel Xeon)."]}}